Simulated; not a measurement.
{"formula": "YAgAs2", "space_group": "I4/mmm", "property": "relaxed structure and formation energy", "method": {"name": "r²SCAN", "program": "dft", "known_error": "On compounds other than oxides and halides in our tests, it missed measured formation enthalpies by 0.06 eV per atom and volumes by 1.6% on average. Its competing phases and elements may have used any of our builds. Put on one zero, their energies agreed within 0.13 meV per atom in nine of ten, but about one magnetic run in fifty ended in another state."}, "notes": ["A learned potential took the relaxation's first steps, and DFT finished it. No distortion of lower symmetry was looked for, except any that an order of spins or orbitals brings, so the crystal may be unstable against one.", "The hull is built from a list of measured and predicted phases of these elements, in the same method. Most of those were relaxed by a learned potential and then loosely by DFT, which in a few left the potential's cell as it was.", "In our tests the cohesive energies of 22 transition metals missed by 0.4 eV per atom on average, and a compound carries its elements' errors in proportion.", "The states at the Fermi level are averaged over about 0.1 eV.", "A label such as As1 counts that element's sites, in the structure's order.", "The formation energy is relative to hcp Y (ferromagnetic in r²SCAN, unlike the real metal; the moments lower that metal by about 40 meV per Y atom), fcc Ag and black As (not its usual form)."], "structure": {"cell": {"a": 3.948, "c": 21.104}, "sites": [["Y", "4e", 0, 0, 0.1121], ["Ag", "4d", 0, 0.5, 0.25], ["As", "4c", 0, 0.5, 0], ["As", "4e", 0, 0, 0.3422]], "relaxed_in": "r²SCAN", "before_relaxation": {"source": "a calculated one from the Alexandria database", "space_group": "I4/mmm", "cell": {"a": 4.001, "c": 20.827}, "sites": [["Y", "4e", 0, 0, 0.112], ["Ag", "4d", 0, 0.5, 0.25], ["As", "4c", 0, 0.5, 0], ["As", "4e", 0, 0, 0.3434]]}}, "values": {"formation_energy_eV_per_atom": -0.843, "energy_above_hull_meV_per_atom": 65, "cohesive_energy_eV_per_atom": 4.03, "band_gap_eV": 0.0, "states_at_fermi_level_per_eV_per_atom": 0.2, "unenhanced_sommerfeld_coefficient_mJ_per_K2_per_mol_of_atoms": 0.46, "density_g_per_cm3": 7.0, "volume_Å3_per_atom": 20.56, "magnetic_order": "none", "dimensions_of_bonding": 3, "is_polar": false, "nearest_neighbours_Å": {"Ag–As": 2.77, "As–As": 2.79, "Y–As": 2.95}, "neighbours": {"Y": "8 As (4 at 2.95 and 4 at 3.08 Å) and 4 Ag at 3.52 Å", "Ag": "4 As at 2.77 Å, 4 Ag at 2.79 Å and 4 Y at 3.52 Å [AgAs₄ tetrahedron, angles 91 to 120°]", "As1": "4 As at 2.79 Å and 4 Y at 3.08 Å", "As2": "4 Ag at 2.77 Å and 4 Y at 2.95 Å"}, "shortest_distances_of_other_pairs_Å": {"Y–Y": 3.95}, "lowest_mixture_of_other_formulas": [{"formula": "YAs", "space_group": "Fm-3m", "share_of_atoms": 0.5, "formation_energy_eV_per_atom": -1.816, "structure_is_from": "the Materials Project"}, {"formula": "Ag", "share_of_atoms": 0.25}, {"formula": "As", "share_of_atoms": 0.25}], "energy_above_that_mixture_meV_per_atom": 65}, "notes_on_the_results": {"notes": ["Through its 8 As, Y shares faces with 5 Y, edges with 4 Ag, and corners with 8 Y and 8 Ag. Through its 4 As, Ag shares edges with 4 Y and 4 Ag, and corners with 8 Y and 4 Ag (Ag–As–Ag 91°).", "Another structure of this formula, one built by analogy with a form of SmAgAs₂, in space group Pnma, lies 21 meV per atom below the crystal. That structure has a formation energy of −0.864 eV per atom and 20.7 Å³ per atom, and is listed with 16 atoms in its primitive cell. On its own mesh of k-points, that structure's gap is zero in r²SCAN.", "No lower state came from starting with parallel spins.", "Its electrons could fill whole bands, but these overlap the next by at least 0.73 eV."]}, "run_times": {"relaxation_and_ground_state": ["The learned potential PET-MAD, first guess at the structure, which DFT may not use (8 atoms): 22 s on 4 vCPUs (Intel Xeon).", "r²SCAN single point, 5 runs (8 atoms): from 7 s (243 k-points, light settings) to 33 s (675 k-points) on 4 vCPUs (Intel Xeon), summing to 75 s.", "r²SCAN relaxation (8 atoms, 256 k-points, 5 steps): 19 s on 4 vCPUs (Intel Xeon).", "r²SCAN relaxation (8 atoms, 675 k-points, 3 steps): 8 s on 16 vCPUs (Intel Xeon).", "r²SCAN single point with band energies (8 atoms, 288 k-points, bands at 157 k-points): 11 s on 16 vCPUs (Intel Xeon).", "Together these used 13 vCPU-minutes."]}}